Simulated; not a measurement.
{"formula": "Ca5Al4", "space_group": "C2/m", "property": "optical response and colour of a metal", "method": {"name": "r²SCAN", "program": "dft", "known_error": "In our tests on 21 metals, its reflectance near 633 nm missed the measured one by 4 percentage points in the median, but by 19 to 28 in copper, TiN and AuAl₂, and in an earlier test by 38 in VN."}, "notes": ["The spectrum is that of independent particles, without local fields or spin–orbit coupling. The free electrons' damping isn't calculated, but taken as 0.1 eV. The transitions between bands are smeared by 0.1 eV, and their lifetimes, which would smooth peaks and dips, are left out.", "A reflectance is a flat surface's at normal incidence, and the colour is that of its mirror reflection in daylight. They and ε are means over polarisations. The film is free-standing and has that mean ε, and the sunlight is AM1.5G. The sphere is far smaller than the wavelength, and a value for a range is a mean over photon energy.", "The lowest plasmon is taken as the first energy at which ε₁ rises through zero with an ε₂ under 2, or under 5 if that zero is sharp. The strongest peak of energy loss can lie far higher. Over 8 eV ε₁ often grazes zero, so the plasmon can be many eV wide, and another zero could have counted. Its energy hasn't been tested against measurement."], "values": {"unscreened_plasma_energy_of_free_electrons_eV": 2.59, "least_unscreened_plasma_energy_over_polarisations_eV": 2.02, "polarisation_of_plasmon_and_onset": "in the direction in which the crystal conducts best", "lowest_plasmon_eV": 11.14, "interband_onset_eV": null, "reflectance_percent": {"450 nm": 50, "550 nm": 64, "633 nm": 59, "650 nm": 59}, "permittivity_at_633_nm": {"ε1": -6.1, "ε2": 15}, "interband_ε2": {"0.5 eV": 61, "0.75 eV": 30, "1 eV": 24, "1.25 eV": 25, "1.5 eV": 22, "2 eV": 15, "3 eV": 5.4, "5 eV": 4.8}, "plasmonic_quality_−ε1/ε2_at_633_nm": 0.41, "colour_CIELAB": {"L*": 82, "a*": -5, "b*": 10, "C*": 11}, "sunlight_absorbed_by_an_opaque_piece_percent": 41, "daylight_through_a_10_nm_film_percent": 36, "width_of_hyperbolic_range_eV": 0.0, "absorption_of_a_small_sphere_in_water_um2_per_um3": {"400 to 700 nm": 32, "700 to 1350 nm": 6.3}, "mean_interband_ε2_from_800_to_2500_nm": 30}, "structure": {"cell": {"a": 11.03, "b": 4.848, "c": 10.847, "beta": 114.16}, "sites": [["Ca", "2a", 0, 0, 0], ["Ca", "4i", 0.1039, 0, 0.3973], ["Ca", "4i", 0.2488, 0, 0.8275], ["Al", "4i", 0.3948, 0, 0.382], ["Al", "4i", 0.4425, 0, 0.167]], "relaxed_in": "r²SCAN", "starting_structure": "a calculated one from the Alexandria database"}, "ground_state": {"method": "r²SCAN", "program": "dft", "energy_above_hull_meV_per_atom": 56, "magnetic_order": "none"}, "notes_on_the_results": {"notes": ["The free electrons' plasma energy is 2.59 eV (3.1 along b, 2.6 nearly perpendicular to the ab plane and 2.0 at 7° from a). The plasmon is given for light polarised in the direction in which the crystal conducts best. That polarisation's ε₁ first rises through zero at 2.94 eV, but with an ε₂ of 5.9 that is too damped to count as a plasmon. The lowest zero that is sharp, or has little loss, is the plasmon at 11.14 eV.", "For light polarised in the direction in which the crystal conducts best, the ε₂ of the transitions between bands is already over 1 at 0.3 eV, the lowest energy that is looked at, so no onset is given. A clear window, in which it stays under 1 just above the plasmon, is looked for only where the plasmon lies under 5 eV.", "At 633 nm, by axis, ε is −11 + 15i at 21° from c, −6.3 + 17i at 45° from a and −0.51 + 12i along b. Depending on the polarisation, the reflectance runs from 47 to 67%, a contrast of 20 points.", "The absorption of a small sphere of it in water has no strong, clear peak between 0.5 and 5 eV, but rises to 85 μm² per μm³ by 5 eV. The sphere's plasmon needs ε₁ near −3.5 and a small ε₂.", "From 2.94 eV to 4.03 eV, ε₁ is negative for one polarisation and positive for another, and that is the widest of several such stretches. But to count as hyperbolic it has to be larger in size than ε₂ in both, and no such range is 0.05 eV wide. Within that stretch it comes nearest at 3.28 eV, where ε is −3.0 + 5.2i perpendicular to the bc plane and 0.68 + 6.5i along b."]}, "run_times": {"this_property": ["r²SCAN single point with independent-particle optics (9 atoms, 240 k-points, 120-point k-mesh for the optics, 130 bands, k·p interpolation between the k-points): 90 s on 4 vCPUs (AMD EPYC)."]}}